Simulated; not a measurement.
{"formula": "Ba2Rh5Sb4", "space_group": "Fmmm", "property": "Mössbauer parameters", "of": {"nucleus": "121Sb"}, "method": {"name": "r²SCAN", "program": "dft", "known_error": "In our tests its isomer shifts missed 16 measured ones by 0.5 mm/s on average, and its quadrupole couplings missed 83 measured ones of various elements, three of them Sb's, by 10% in the median."}, "notes": ["The parameters are for atoms at rest. Velocities are for the γ ray of 37.13 keV. The coupling is eQVzz, for the ground level's tabulated quadrupole moment Q of −543 mb (Stone, IAEA, INDC(NDS)-0833, 2021).", "The isomer shift is against InSb, from the density at the nucleus by a straight line that is fitted to the measured shifts of 16 sites. In our tests that line put InSb itself at +0.47 mm/s, and not at zero. How well it ranks similar crystals hasn't been tested.", "Spin–orbit coupling is left out, which can move the gradients at and beside Sb. In our tests it moved some heavy elements' by next to nothing, and Bi's in Bi₂Se₃ by over half."], "structure": {"cell": {"a": 6.01, "b": 11.033, "c": 15.411}, "sites": [["Ba", "8i", 0, 0, 0.3668], ["Rh", "4a", 0, 0, 0], ["Rh", "8e", 0.25, 0.25, 0], ["Rh", "8f", 0.25, 0.25, 0.25], ["Sb", "16m", 0, 0.1637, 0.1259]], "relaxed_in": "r²SCAN", "starting_structure": "a calculated one from the Alexandria database"}, "values": {"sites": {"Sb": {"isomer_shift_mm_per_s": 1.32, "quadrupole_coupling_mm_per_s": 6.67, "Vzz_1e21_V_per_m2": -15.2, "asymmetry": 0.47, "Vzz_axis": "along c"}}}, "ground_state": {"method": "r²SCAN", "program": "dft", "energy_above_hull_meV_per_atom": 92, "magnetic_order": "none"}, "notes_on_the_results": {"notes": ["By Löwdin's projections, Sb's valence shell holds 1.52 s and 3.35 p electrons, of which the p orbital along the axis of Vzz holds 1.19 electrons, and the two across it 1.08 each on average. These counts move charge from anions to cations, so they compare only between sites with like neighbours, and to about 0.03 electron. In our tests an imbalance of under 0.2 electron followed the gradient poorly. In a few test crystals an s electron was worth about −19 mm/s of shift, and a p electron +1."]}, "run_times": {"this_property": ["r²SCAN single point with electric field gradients, 2 runs (11 atoms): 14 s (8×8×8 k-mesh) and 29 s (864 k-points) on 16 vCPUs (Intel Xeon).", "r²SCAN single point (11 atoms, 8×8×8 k-mesh): 20 s on 16 vCPUs (AMD EPYC).", "Together these used 17 vCPU-minutes."]}}